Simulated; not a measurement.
{"step": "MoOBr3* → MoBr3* + O*", "face": "Mo₃Si(110)", "about": "Part of a network of reactions for the thermal atomic layer deposition of Mo3Si on itself. The slab was cut from the crystal at rev-vdW-DF2's lattice (a = 4.891 Å), and is 6.7 Å thick, with its lowest 44% of atoms held and Si outermost. In rev-vdW-DF2 it had the lowest surface energy of 15 endings of 5 low-index faces that aren't polar, each in its smallest cell, at chemical potentials midway between those of the film's equilibria with its two neighbouring solids. In rev-vdW-DF2's tests of this slab with Cl, CO and an adatom, a finer k-mesh than the energies' moved an energy of adsorption by up to 0.008 eV (0.5%), a wider cell (where the site was the same) by 0.005 eV (0.3%), and more held layers by 0.05 eV (3.1%), where the percentages are of those energies' mean size.", "method": "Plane-wave PAW DFT in our DFT code. rev-vdW-DF2 made the structures and vibrations, from starts that learned potentials proposed, and r²SCAN+rVV10, optB88-vdW and RPBE are single points on those structures. optB88-vdW is close kin to rev-vdW-DF2, so their agreement shows little, and RPBE has no dispersion, so it binds large fragments too weakly. A star marks what is adsorbed. Each fragment is alone in its cell on a clean face, where a film that grows is crowded and rough. Energies are electronic, with no zero-point energy unless they say so. The slab is Mo48Si24, with its lowest 32 atoms held, in a cell of 1.35 nm² by 22.5 Å, with a dipole correction. Its k-mesh is 2×2 shifted for structures and 3×3 shifted for energies, which are extrapolated from a Gaussian smearing of 0.2 eV. Each energy had a search for lower electronic states. rev-vdW-DF2's also tested for a magnet, and the other methods have spin only where it found one. Wavenumbers are with the slab held still, so by the reduced mass the stretch of a bond to one of its atoms is too low, by up to about half where that atom is much the lighter. Reactants and products are each at their lowest found, and apart, from runs that aren't among those timed here. Atoms count as bonded within 1.22 times the sum of their covalent radii plus 0.1 Å, and hollows of different stacking aren't told apart.", "search": "The learned potential PET-MAD began 18 scans and 40 guesses with the bonds half made, and refined the lowest, which it also tried at 24 other places. Another learned potential climbed from 32 copies of the lowest tops. DFT tried 3 of the lowest paths, and a lower one may exist. Moves between sites and conformers are taken to be faster than the step. One calculator jumped between all these structures, which is the likely cause of any warning on its trajectory's energy.", "known_errors": ["Against 15 barriers of small molecules on Ru, Rh, Ir and NiAl, derived from measurements (three are those of functionals that match molecular beams, one of them RPBE), the mean absolute error was 0.41 eV (46% of the mean size) in rev-vdW-DF2, 0.50 (55%) in r²SCAN+rVV10, 0.35 (39%) in optB88-vdW and 0.16 (18%) in RPBE. On average rev-vdW-DF2 put the 7 from the gas 0.56 eV (77%) too low, the 5 splittings on the surface 0.29 eV (31%) too low and the 3 recombinations 0.28 eV (22%) too high. In rev-vdW-DF2, 29 differences between them of over 0.2 eV (0.87 on average) were 58% off, and 86% had the right sign. So rev-vdW-DF2 missed our pass mark (0.2 eV and 25%, with differences under 50% off and 85% right in sign). RPBE met it. Trends between faces are barely tested. No measured case had a halogen, a precursor or a large ligand, or was on Mo or a silicide.", "In all 26 whole reactions that were checked against tabulated enthalpies (of metal halides, carbonyls and RuO₄), all four methods put the way from the gaseous precursor to the film too far uphill, by a mean 1.6 to 1.9 eV a molecule (47% to 57% of the mean size). Their spread doesn't show this error, and how it's shared among the steps is unknown.", "A random 162 steps were searched again on PET-MAD alone, about three times as hard and from another seed. In rev-vdW-DF2 its top was over 0.1 eV lower (about 14% of a typical barrier) in 24, and that much higher in 11. Only 10 of the lower ones were converged saddles that lead to the products, and those were at most 0.5 eV lower.", "As a test of the program alone, VASP made r²SCAN+rVV10 single points on the same structures for 1099 steps of smaller fragments without spin. Its barriers differed from our DFT code's by a mean 0.004 eV (0.6% of their mean size), and by at most 0.03."], "outcome": "The top is a saddle that was converged on DFT's forces, with a negative curvature along its mode. DFT relaxations from its two sides gave the structures before and after it. Those could stop at 0.05 eV/Å, so either may be a shelf and no true minimum.", "top_above_the_reactants_eV": {"rev-vdW-DF2": 0.84, "r²SCAN+rVV10": 0.87, "optB88-vdW": 0.84, "RPBE": 0.73, "range": "0.14 eV, 17% of their mean size (0.03 eV without RPBE)"}, "reaction_energy_eV": {"rev-vdW-DF2": -0.12, "r²SCAN+rVV10": -0.06, "optB88-vdW": -0.12, "RPBE": -0.28, "range": "0.22 eV, 152% of their mean size (0.06 eV without RPBE)", "signs": "agree"}, "rates": {"about": "By transition-state theory, at kT/h over the highest in free energy of the top and the two sides, with no tunnelling, diffusion or count of equivalent paths. Where two fragments meet, a constant is per site, and is to be multiplied by both coverages. The adsorbate's atoms vibrate harmonically on a rigid slab, with imaginary modes and those under 50 cm⁻¹ raised to that, which understates the entropy of what is loosely bound.", "°C": [200, 300, 400], "forward": {"rev-vdW-DF2_zero_point_change_to_the_top_eV": -0.03, "rev-vdW-DF2_prefactor_over_the_top_at_300_°C_per_s": "1.4e+13", "log10_rate_constant_per_s": {"rev-vdW-DF2": [4.5, 6.1, 7.2], "r²SCAN+rVV10": [4.2, 5.8, 6.9], "optB88-vdW": [4.5, 6.1, 7.2], "RPBE": [5.7, 7.0, 8.0], "range": [1.5, 1.2, 1.1], "range_without_RPBE": [0.3, 0.3, 0.3]}}, "backward": {"rev-vdW-DF2_zero_point_change_to_the_top_eV": -0.02, "rev-vdW-DF2_prefactor_over_the_top_at_300_°C_per_s": "4.5e+12", "log10_rate_constant_per_s": {"rev-vdW-DF2": [2.6, 4.4, 5.6], "r²SCAN+rVV10": [2.9, 4.6, 5.8], "optB88-vdW": [2.6, 4.4, 5.7], "RPBE": [2.1, 3.9, 5.3], "range": [0.8, 0.7, 0.5], "range_without_RPBE": [0.3, 0.2, 0.2]}}}, "in_rev-vdW-DF2": {"apart": {"MoOBr3*": "Mo to 4 Mo and 2 Si; Br to 1 Si; Br to 1 Mo (×2); O to 2 Mo and 1 Si", "MoBr3*": "Mo to 4 Mo and 2 Si; Br to 1 Mo (×2); Br to 1 Mo and 1 Si", "O*": "O to 2 Mo and 1 Si"}, "along_the_path": {"before": {"eV_against_the_top_on_the_structures_mesh": -0.63, "parting_Mo1–O5_Å": 1.95, "bonded": "Mo to 3 Mo and 2 Si; Br to 1 Si; Br to 1 Mo (×2); O to 1 Si"}, "top": {"eV_against_the_top_on_the_structures_mesh": 0.0, "parting_Mo1–O5_Å": 2.55, "bonded": "Mo to 3 Mo and 2 Si; Br to 1 Si; Br to 1 Mo (×2); O to 2 Mo and 1 Si"}, "after": {"eV_against_the_top_on_the_structures_mesh": -0.76, "parting_Mo1–O5_Å": 3.56, "bonded": "Mo to 3 Mo and 2 Si; Br to 1 Mo and 1 Si; Br to 1 Mo (×2); O to 2 Mo and 1 Si"}}, "at_the_top": {"bonds_to_the_slab_Å": {"Mo1–Si(s)": [2.44, 2.59], "Mo1–Mo(s)": [2.62, 3.08, 3.15], "Br2–Si(s)": [2.62], "Br3–Mo(s)": [2.75], "Br4–Mo(s)": [2.73], "O5–Si(s)": [1.68], "O5–Mo(s)": [2.25, 2.42]}, "own_bonds_Å": {"Mo1–Br2": 2.65, "Mo1–Br3": 2.65, "Mo1–Br4": 2.56}, "bader_charge_e": -2.0, "bader_charges_e": {"Mo1": 0.72, "Br2": -0.44, "Br3": -0.47, "Br4": -0.44, "O5": -1.37}, "work_function_eV": {"clean": 4.7, "with_it": 5.07}, "d_band_centre_of_the_bonded_atoms_when_clean_eV": -0.33, "largest_move_of_a_slab_atom_Å": 0.26, "wavenumbers_cm-1": "152i 38 47 64 74 90 107 118 129 138 188 197 220 286 616", "structure_Å": "Mo1 0.00 0.00 1.03; Br2 -2.27 0.46 2.33; Br3 0.55 2.27 2.28; Br4 0.14 -2.26 2.23; O5 2.46 -0.53 0.62; Mo(s) 0.04 0.02 -1.59; Mo(s) 0.42 2.76 -0.42; Mo(s) -0.34 -2.68 -0.43; Si(s) 2.17 1.03 0.05; Si(s) -2.08 -0.78 0.03; Mo(s) 2.05 -1.39 -1.41; Mo(s) 4.51 -0.08 -0.60"}}, "run_times": ["a search for a fragment's poses with the learned potential PET-MAD (77 atoms): 656 s on 16 vCPUs (AMD EPYC).", "a search for a step's saddles with the learned potential PET-MAD (77 atoms): 1,364 s on 16 vCPUs (AMD EPYC).", "rev-vdW-DF2 search for a saddle and its ends in our DFT code, with the learned potential PET-MAD choosing the steps, 2 runs (77 atoms): 703 to 1,138 s each on 16 vCPUs (AMD EPYC).", "rev-vdW-DF2 relaxation of a slab in our DFT code (72 atoms): 31 s on 16 vCPUs (AMD EPYC).", "rev-vdW-DF2 single point on a slab in our DFT code, with a search for lower electronic states, 3 runs (72 to 77 atoms): 19 to 429 s each on 16 vCPUs (AMD EPYC).", "r²SCAN+rVV10 single point on a slab in our DFT code, with a search for lower electronic states, 2 runs (72 to 77 atoms): 95 to 190 s each on 16 vCPUs (AMD EPYC).", "optB88-vdW single point on a slab in our DFT code, with a search for lower electronic states, 2 runs (72 to 77 atoms): 30 to 66 s each on 16 vCPUs (AMD EPYC).", "RPBE single point on a slab in our DFT code, with a search for lower electronic states, 2 runs (72 to 77 atoms): 39 to 65 s each on 16 vCPUs (AMD EPYC).", "searches for saddles and their ends with a learned potential, and not DFT (77 atoms): 24 s on one shared H100.", "rev-vdW-DF2 force constants of an adsorbate by finite differences in our DFT code (77 atoms): 553 s on 16 vCPUs (AMD EPYC)."]}